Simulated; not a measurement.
{"formula": "TaMn2Co3", "space_group": "Cmmm", "property": "magnetocrystalline anisotropy and orbital moments", "method": {"name": "r²SCAN with spin–orbit coupling, in the projected form, by second variation, summed by tetrahedra, without the spins' canting", "program": "dft", "known_error": "On 20 ferromagnetic metals in our tests, given their measured structures and orders, it had the measured easy direction for 16 and the anisotropy constant within a factor of two for 10, but another order can reverse its sign. r²SCAN has no unique form for spins that can tilt. On 60 random magnets with small cells, in the DFT code but with smearing, older PAW data and coarser k-meshes, the spin–orbit part in its multicollinear form, which we trust less, differed from the projected form's by a median of 21%, and had the other sign for 6."}, "notes": ["These values belong to the calculated collinear order, which may well not be the real one, and another order would have others.", "The anisotropy field is 2K/M, the magnetic hardness is √(K/μ₀M²), and the bound on the energy product is for a coercivity as large as that field.", "With so heavy an element, second variation can be a third off a self-consistent result.", "The anisotropy is for 0 K, and includes the dipolar energy. We haven't tested the orbital moments against measurements.", "An element's sites are numbered as they come in the structure.", "The remaining notes are on the crystal's structure and ground state.", "r²SCAN puts the magnetic metals Cr, Fe and Co too low in energy beside many of their compounds, so one that has been made can seem unstable, most of all where that element is among its competing phases.", "r²SCAN can give a metal moments that are too large, or that the real one lacks, and can choose the wrong order.", "r²SCAN's large moments on Mn made several metals' volumes over 5% too large in our tests."], "values": {"anisotropy_constant_MJ_per_m3": 1.23, "anisotropy_energy_meV_per_magnetic_atom": 0.12, "easy_axis": "b", "hard_axis": "a", "direction_is_clear_of_the_k_point_error": true, "anisotropy_field_T": 2.0, "magnetic_hardness_parameter": 0.81, "bound_on_the_energy_product_kJ_per_m3": 466, "spin_magnetisation_T": 1.53, "orbital_moments_μB": {"spins along b": {"Ta": 0.003, "Mn1": 0.015, "Mn2": 0.014, "Mn3": 0.016, "Co1": 0.038, "Co2": 0.054}, "spins along c": {"Ta": -0.005, "Mn1": 0.008, "Mn2": 0.01, "Mn3": 0.015, "Co1": 0.048, "Co2": 0.047}}}, "structure": {"cell": {"a": 4.175, "b": 12.51, "c": 5.847}, "sites": [["Ta", "4i", 0, 0.3388, 0], ["Mn", "2a", 0, 0, 0], ["Mn", "2d", 0, 0, 0.5], ["Mn", "4j", 0, 0.3323, 0.5], ["Co", "4l", 0, 0.5, 0.2562], ["Co", "8n", 0, 0.1672, 0.2517]], "relaxed_in": "r²SCAN", "starting_structure": "a calculated one from the Alexandria database"}, "ground_state": {"method": "r²SCAN", "program": "dft", "energy_above_hull_meV_per_atom": 8, "magnetic_order": "ferromagnetic"}, "notes_on_the_results": {"notes": ["Spin–orbit coupling is added to the collinear state by second variation. In r²SCAN the spin moments within atomic spheres are Ta −0.26, Mn1 3.37, Mn2 3.50, Mn3 3.44, Co1 1.36, Co2 1.32 μB. The magnetic atoms are taken to be those of Mn1, Mn2, Mn3, Co1 and Co2.", "The easiest direction is b. Spins along c cost 0.118 meV per magnetic atom more, and along a, the hardest, 0.156. The barrier between the first two is K = 1.23 MJ/m³, to within about 0.14 from the k-points and how they are summed.", "In meV per magnetic atom, the energy along c less that along b is made of +0.079 from spin–orbit coupling in second variation with smearing, +0.027 from removing the smearing and +0.012 from the dipolar fields between the atoms (without a sample's shape). Half the change in each element's spin–orbit energy is Ta +0.084, Mn −0.024, Co −0.008. That splits what two elements cause together equally between them, and would add up to the first part if second order were exact. Here the shares add up to +0.052, which is far from it, so they are at best a rough guide to which element causes the anisotropy.", "Orbital moments are means over a site's atoms, projected on orthogonalised (Löwdin) atomic orbitals, in second variation, and positive where parallel to the atom's spin.", "The dipolar part is summed over the spin density of the run without spin–orbit coupling. It leaves out each atom's field on itself, taking an atom to be all the points that lie nearest to it. With touching spheres as the atoms, it would be +0.011 meV per magnetic atom, in place of +0.012.", "In its projected form, r²SCAN sees the spin density only along the direction that is being tested, so a tilt of the spins away from that direction has no exchange field. Symmetry lets the spins cant when they lie along some of these directions. The projected form leaves out the energy of that canting, which can exceed the whole anisotropy, and reverse its sign.", "The finest k-mesh has 8,505 points. The directions' energies are summed on it by tetrahedra, which have no smearing but converge more slowly with the k-mesh. The density, the spin and orbital moments and the elements' shares have a Gaussian smearing of 0.1 eV. The PAW data and the cutoff, of 561 eV, are the defaults of the DFT code."]}, "run_times": {"this_property": ["r²SCAN single point (12 atoms, 315 k-points, spin-polarised): 60 s on 8 vCPUs (Intel Xeon).", "NumPy and SciPy, dipolar sum over the spin density: 10 s on 8 vCPUs (Intel Xeon).", "r²SCAN single point with force-theorem magnetic anisotropy, continued from the converged state, 2 runs (12 atoms, 315 k-points, spin-polarised): 12 min (2,520-point k-mesh for the non-self-consistent bands) and 22 min (8,505-point k-mesh for the non-self-consistent bands) on 8 vCPUs (Intel Xeon).", "Together these used 4.7 vCPU-hours."]}}